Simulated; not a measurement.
{"formula": "CoS2", "space_group": "Pbca", "property": "relaxed structure and ground state", "method": {"name": "PBE0", "program": "dft", "in_general": "The crystal is relaxed with density functional theory in a plane-wave PAW code, using PBE0, a hybrid functional with a quarter of exact exchange, with spin. DFT starts from a learned potential's guess (PET-MAD or PET-OMat) where that lies near the starting structure, and from the starting structure too where the guess goes far. A few collinear magnetic orders are tried wherever a moment survives, and the relaxation keeps the starting symmetry unless such an order lowers it. All this is at 0 K, for perfectly ordered crystals, without zero-point energy, spin–orbit coupling, a Hubbard U or long-range dispersion forces. Here r²SCAN relaxes each crystal first and searches its magnetic orders. PBE0 then relaxes it again on a coarser k-mesh, and its energy is corrected to the usual mesh by the change that r²SCAN shows between the two. In HSE06, where we tested it, that leaves an error of about 2 meV per atom in an insulator, and up to 20 in a metal. Where both functionals give a crystal no moments and a gap of over 0.15 eV, and r²SCAN shows that the coarser mesh displaces its structure, that is corrected in the same way.", "caveats": ["The hcp Co that was compared keeps the crystal's symmetry. In our tests in HSE06, a state of its d orbitals with lower symmetry lay up to 0.11 eV per atom below that, though still above fcc Co."]}, "notes": ["The hcp Co that was compared keeps the crystal's symmetry. In our tests in HSE06, a state of its d orbitals with lower symmetry lay up to 0.11 eV per atom below that, though still above fcc Co."], "caution": "Some of these results are doubtful; see the notes after them.", "values": {"volume_Å3_per_atom": 14.83, "density_g_per_cm3": 4.59, "formation_energy_eV_per_atom": -0.502, "band_gap_eV": 0.87, "least_direct_gap_eV": 1.56, "magnetic_order": "ferromagnetic", "net_spin_moment_μB_per_formula_unit": 1.0, "largest_atomic_spin_moment_μB": 1.03}, "structure": {"cell": {"a": 5.413, "b": 5.422, "c": 6.062}, "sites": [["Co", "4a", 0, 0, 0], ["S", "8c", 0.1117, 0.1132, 0.405]], "relaxed_in": "PBE0", "starting_structure": "a measured one from the Crystallography Open Database", "before_relaxation": {"space_group": "Pa-3", "cell": {"a": 5.538}, "sites": [["Co", "4a", 0, 0, 0], ["S", "8c", 0.3899, 0.3899, 0.3899]]}}, "measured": ["Measured at an unlisted temperature, in space group Pa-3: a = 5.538 Å (Nowack et al., Acta Crystallographica B, 1991; COD 9007682). The relaxed volume is 4.8% larger. The relaxed crystal is less symmetric than the measured one: its cell's shape differs by strains of up to 7.5%, and its atoms are displaced by up to 0.09 Å."], "notes_on_the_results": {"notes": ["Relaxed CoS₂: space group Pbca, 12 atoms in the primitive cell, 14.83 Å³ per atom, 4.59 g/cm³", "The crystal began in space group Pa-3 with 12 atoms in the primitive cell, and lost some of that symmetry.", "Neighbours: Co has 6 S (4 at 2.26 and 2 at 2.60 Å) [CoS₆ octahedron, uneven bonds, angles 85 to 95°]. S has 1 S at 2.07 Å and 3 Co (2 at 2.26 and 1 at 2.60 Å). The shortest Co–Co distance is 3.83 Å.", "Formation energy: −0.502 eV per atom, from ferromagnetic fcc Co (space group Fm-3m; PBE0 puts this form 130 meV per atom lower than hcp Co) and orthorhombic S₈ (space group Fddd).", "Magnetism: ferromagnetic, with a net moment of 1.00 μB per formula unit (μ₀M = 0.262 T). The moments within atomic spheres, whose radii are about 0.4 of each atom's shortest bond and so grow with it, are Co 1.03 μB. r²SCAN searched the magnetic orders from 12 collinear starts, and its best with opposed spins was then relaxed in PBE0 too. In PBE0 that lies 9.6 meV per Co above parallel spins. r²SCAN ranked the orders without a gap, which changes the couplings, so an order that wasn't tried in PBE0 may lie lower. In r²SCAN itself, the best order with opposed spins lies 68 meV per Co above parallel spins.", "PBE0 began from r²SCAN's result, and ran on a coarser k-mesh. r²SCAN makes this crystal a metal, unlike PBE0, so it can't correct the energy for that mesh, which may leave it off by a few meV per atom.", "r²SCAN had relaxed the crystal to 14.07 Å³ per atom.", "In our tests HSE06 gave gaps of over 1 eV to several magnetic chalcogenides of V to Ni that may really be metals. So this one's gap may be false too, and its energy and structure are less sure than usual.", "Band gap (PBE0): 0.87 eV, indirect, from Γ to a point near k = (0.44, 0.44, 0). Both edges belong to the majority spin. The least direct gap within one spin is 1.56 eV, at a point near k = (0.06, 0.14, 0.02). Here k is in the reciprocal axes of the conventional cell. On this structure r²SCAN has no gap."], "on_the_method": {"caveats": ["In our tests HSE06 gave gaps of over 1 eV to several magnetic chalcogenides of V to Ni that may really be metals. So this one's gap may be false too, and its energy and structure are less sure than usual."]}}, "run_times": {"this_calculation": ["r²SCAN single point, 10 runs (12 atoms): from 5 s (54 k-points, spin-polarised) to 12 s (500 k-points, spin-polarised) on 4 vCPUs (AMD EPYC), summing to 85 s.", "r²SCAN single point, 14 runs (spin-polarised): from 7 s (12 atoms, 250 k-points, light settings) to 29 s (24 atoms, 294 k-points) on 16 vCPUs, summing to 3.8 min.", "r²SCAN relaxation, 3 runs (spin-polarised): from 6 s (12 atoms, 250 k-points, 6 steps) to 96 s (24 atoms, 144 k-points, 6 steps) on 16 vCPUs, summing to 2.0 min.", "r²SCAN+U single point, 15 runs (12 atoms): from 4 s (32 k-points, spin-polarised, light settings) to 13 s (54 k-points, spin-polarised) on 4 vCPUs (AMD EPYC), summing to 2.0 min.", "r²SCAN+U single point, 7 runs (spin-polarised): from 7 s (12 atoms, 250 k-points, light settings) to 68 s (24 atoms, 128 k-points, light settings) on 16 vCPUs, summing to 3.4 min.", "r²SCAN+U search for the lowest filling of the orbitals, 2 runs (12 atoms, 3×3×3 k-mesh, spin-polarised, light settings): 4 to 10 s each on 4 vCPUs (AMD EPYC).", "PBE0 single point, 7 runs (12 atoms, spin-polarised): from 90 s to 10 min (both of those: 5×5×5 k-mesh) on 16 vCPUs, summing to 25 min.", "PBEsol+U single point, 12 runs (12 atoms, 3×3×3 k-mesh, spin-polarised): 3 to 9 s each on 4 vCPUs (AMD EPYC), summing to 58 s.", "PBEsol+U search for the lowest filling of the orbitals, 4 runs (12 atoms, 3×3×3 k-mesh, spin-polarised, light settings): 3 to 29 s each on 4 vCPUs (AMD EPYC), summing to 44 s.", "PBEsol+U single point (12 atoms, 3×3×3 k-mesh, spin-polarised): 9 s on 4 vCPUs (AMD EPYC).", "PBE0 single point, 3 runs (12 atoms, spin-polarised): from 42 s to 2.5 min (both of those: 5×5×5 k-mesh) on 16 vCPUs, summing to 3.9 min.", "PBE0 relaxation, 3 runs (12 atoms, spin-polarised): from 59 s (64 k-points, 2 steps) to 5.5 min (5×5×5 k-mesh, 6 steps) on 16 vCPUs (AMD EPYC), summing to 8.3 min.", "PBE0 relaxation (12 atoms, 5×5×5 k-mesh, spin-polarised, 5 steps): 6.2 min on 16 vCPUs (Intel Xeon).", "r²SCAN single point with band energies, 3 runs (12 atoms, 490 k-points, spin-polarised): from 19 s (bands at 17 k-points) to 31 s (bands at 230 k-points) on 16 vCPUs (AMD EPYC), summing to 71 s.", "PBE0 single point with band energies (12 atoms, 5×5×5 k-mesh, bands at 9 k-points, spin-polarised): 95 s on 16 vCPUs (AMD EPYC).", "PBE0 single point with band energies (12 atoms, 5×5×5 k-mesh, bands at 9 k-points, spin-polarised): 9.4 min on 16 vCPUs (AMD EPYC).", "Together these used 18 vCPU-hours."]}}